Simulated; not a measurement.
{"compound": "Cr(C5H8N2)(CO)5", "formula": "C10H8CrN2O5", "g_per_mol": 288.2, "ligands_with_charges_guessed_from_their_bond_lengths": {"C5H8N2": "Cn1[c-][n+](C)cc1, bound by 1 C", "CO": "[C-]#[O+], bound by 1 C"}, "crystal": "The start is a measured structure (at 173 K, Maxim Tafipolsky et al., 2002, doi:10.1021/ja011761k; COD 4114805). As it's used here, it's in Cc and is made of molecules, with 4 C10H8CrN2O5 in a primitive cell.", "method": "Plane-wave PAW DFT in VASP 6.6.1, at 520 eV, without spin–orbit coupling. rev-vdW-DF2 relaxed the crystal, with its cell and in its starting symmetry unless a mode at Γ proved clearly unstable, and the free molecule. r²SCAN-D4, r²SCAN+rVV10 and, in all but the dearest crystals, PBE0-D4 are single points on those structures. The compound is taken to stay this crystal and to evaporate whole: melting, other crystal forms, the loss of a ligand and decomposition weren't calculated, so a value doesn't show that it can be sublimed. Each molecule is in a cube that keeps it over 9 Å from its images, with a dipole correction. The crystal's k-mesh is 2×2×2 for its energies, in a primitive cell of 10.6×10.8×12.9 Å, and repeats over at least 10.5 Å for its relaxation. PBE0's exact exchange is cut off at 7 Å in both phases. No larger or smaller molecule was tried in the vapour. Every method shares rev-vdW-DF2's harmonic vibrations. The crystal has no thermal expansion or disorder, which overstates the entropy of sublimation and the pressure. The gas is ideal, with one conformer and any mirror image. Above its melting point the real pressure is the liquid's, which is lower. The vibrations come from finite differences, of 0.007 Å in the gas and 0.007 Å in the crystal, in a cell of 104 atoms at one k-point, with Phonopy and no dipole–dipole correction. Imaginary modes count as real, and none as under 8 cm⁻¹. By our own approximation, each group that can turn has a weak further spring, so that its entropy tends to a free rotor's and doesn't grow without limit.", "known_errors": ["In a check against measurements, rev-vdW-DF2 met our marks for enthalpies and temperatures, but missed our mark for changes between like compounds. They're mostly halides, carbonyls, cyclopentadienyls and β-diketonates, with no amide or alkoxide. Some vibrations, single points and gases' shapes were redone after its first scores.", "On 69 measured crystals the enthalpy's mean error was 13% in rev-vdW-DF2, 13% in r²SCAN-D4, 19% in r²SCAN+rVV10 and 11% in PBE0-D4, with biases of +8%, +3%, +17% and +3%. Part of that is the measurements', as two of one compound differ by 13% on average, in the 39 that have several. In rev-vdW-DF2 the change between 92 like pairs was off by 14 kJ/mol (81% of its mean size), with the right sign in 40 of the 53 changes of 10 kJ/mol or more.", "On 29, the kelvins at which a measured pressure is reached were off by 8%, 12%, 8% and 12%, in that order of methods, and the pressures by a mean 1.0, 1.6, 1.0 and 1.7 powers of ten. For the 16 metal-organics, hypothetical packings included, log10 of the calculated pressure over the measured one averaged +1.2, +1.9, +0.1 and +2.4, and 9 M(acac)3's entropies of sublimation were 12 to 20% too high, which r²SCAN+rVV10's high enthalpies offset.", "Hypothetical packings were off by 24% in 25 enthalpies and 15% in 6 temperatures, in rev-vdW-DF2. The worst temperature, ZrBr4's, was off by -44%.", "A second DFT program, our DFT code, repeated 44 early crystals' static energies on the same structures. It differed by a mean 1.5% in r²SCAN+rVV10, but was always lower in rev-vdW-DF2: by 4 to 7% for compounds with carbon, and by up to 18% for halides.", "In small crystals, 680 eV (six tested) or finer grids (five) moved the static energies by 0.6% at most. Another 3 Å on the least vacuum and the mesh's least repeat (eleven) moved them by up to 0.3%, or 2% in SbI3. A larger cell for the vibrations moved six crystals' entropies by up to 1.6%, and their lowest optical modes by up to 7%, but in 39 whose first cell had forces of over 0.04 eV/Å it moved the entropy by up to 6%, and in 17 of those a low mode by 10 to 58%. ", "For a random 30 early molecules of over 35 atoms, a longer search of the gas's shapes, from another seed, gained at most 0.6 kJ/mol (0.3% of the static energy). "], "spin": {"net_unpaired_electrons": "0", "about": "No other spin of the crystal's own molecule was calculated."}, "sublimation": [{"change": "Cr(C5H8N2)(CO)5, crystal → Cr(C5H8N2)(CO)5, gas", "static_energy_kJ_per_mol": {"rev-vdW-DF2": 108.8, "r²SCAN-D4": 106.2, "r²SCAN+rVV10": 117.8, "PBE0-D4": 103.3, "range": "14.5 kJ/mol, 13% of their mean size"}, "enthalpy_at_298_K_kJ_per_mol": {"rev-vdW-DF2": 103.5, "r²SCAN-D4": 101.0, "r²SCAN+rVV10": 112.5, "PBE0-D4": 98.1, "range": "14.4 kJ/mol, 14% of their mean size"}, "entropy_at_298_K_and_1_bar_J_per_mol_K": 233, "zero_point_change_kJ_per_mol": -4.4}], "vapour_pressure_over_the_crystal": {"°C": [25, 75, 125], "log10_Pa": {"r²SCAN-D4": [-0.5, 2.0, 3.9], "r²SCAN+rVV10": [-2.5, 0.3, 2.4], "PBE0-D4": [0.0, 2.5, 4.3]}, "K_at_which_it_is_133_Pa_(1_Torr)": {"rev-vdW-DF2": 360, "r²SCAN-D4": 351, "r²SCAN+rVV10": 391, "PBE0-D4": 341, "range": "50 K, 14% of their mean size"}}, "parts_of_the_first_static_energy_kJ_per_mol": {"parting_the_rigid_molecules_in_rev-vdW-DF2": 112.6, "their_relaxing_in_the_gas_in_rev-vdW-DF2": -3.8, "the_D4_term_of_r²SCAN-D4": 60.0, "the_D4_term_of_PBE0-D4": 102.2}, "in_rev-vdW-DF2": {"mean_bonds_Å": {"measured": {"Cr–C": 1.933}, "relaxed_crystal": {"Cr–C": 1.917}, "gas": {"Cr–C": 1.917}}, "crystal": {"density_g_per_cm3": 1.637, "short_contacts_between_molecules_Å": {"O···H": 2.33, "O···C": 2.96, "O···N": 3.02, "Cr···C": 4.2}, "lowest_optical_modes_at_Γ_cm-1": "28 32 33 37 37 41 42 44 45 48 50 53", "space_group": "Cc", "hall_symbol": "C -2yc", "cell_Å_and_degrees": [18.776, 10.56, 12.933, 90.0, 114.19, 90.0], "fractional_sites": "Cr 0.9750 0.1986 0.3867; Cr 0.6878 0.7404 0.1438; O 0.8884 0.2519 0.1344; O 0.5886 0.5212 0.3493; O 0.5770 0.6620 0.6382; O 0.5777 0.9179 0.3782; O 0.8838 0.9615 0.3919; O 0.5262 0.6461 0.1001; O 0.7240 0.4658 0.1107; O 0.7329 0.7172 0.3978; O 0.6499 0.0055 0.1966; O 0.6143 0.7841 0.8888; N 0.8114 0.3089 0.3602; N 0.9040 0.4095 0.4917; N 0.8718 0.7508 0.2280; N 0.8184 0.9004 0.1080; C 0.9197 0.2279 0.2308; C 0.5446 0.5912 0.3622; C 0.5357 0.6786 0.5434; C 0.5373 0.8366 0.3840; C 0.9170 0.0537 0.3885; C 0.7762 0.3994 0.4015; C 0.8347 0.4625 0.4848; C 0.8913 0.3132 0.4151; C 0.7651 0.2231 0.2689; C 0.9795 0.4535 0.5735; C 0.5892 0.6835 0.1200; C 0.7125 0.5718 0.1237; C 0.7196 0.7213 0.3017; C 0.6647 0.9052 0.1728; C 0.6459 0.7685 0.9866; C 0.9320 0.8172 0.2171; C 0.8984 0.9113 0.1412; C 0.8003 0.8009 0.1612; C 0.8876 0.6508 0.3121; C 0.7637 0.9854 0.0238; H 0.7132 0.4116 0.3672; H 0.8334 0.5414 0.5376; H 0.7039 0.2324 0.2559; H 0.7835 0.1251 0.2919; H 0.7699 0.2476 0.1895; H 0.9720 0.5473 0.6042; H 0.5205 0.9611 0.5332; H 0.5042 0.8883 0.6459; H 0.9930 0.7937 0.2657; H 0.9241 0.9853 0.1093; H 0.9456 0.6111 0.3300; H 0.8438 0.5754 0.2803; H 0.8873 0.6896 0.3910; H 0.7959 0.0691 0.0164; H 0.7176 0.0156 0.0497; H 0.7364 0.9393 0.9405"}, "gas": {"Cr(C5H8N2)(CO)5": {"search": "The learned potential OrbMol-v2 relaxed 32 shaken starts, with any groups turned, and no other isomer tried. DFT relaxed the shape that it has in the crystal's start, and the potential's lowest. The second ended lower, by 1.2 kJ/mol.", "ligand_atoms_at_bonding_distance": "Cr has 6 C", "dipole_D": 8.08, "symmetry_within_0.3_Å": {"symmetry_number": 2, "is_chiral": true}, "lowest_modes_cm-1": "25 43 54 68 76 83 84 93 94 100 124 132", "structure_Å": "Cr 0.501 -0.401 -0.401; O 2.647 1.642 0.310; O 2.503 -2.003 -2.004; O -1.696 -2.403 -1.071; O 1.491 -2.081 1.938; O -0.084 0.955 -3.064; N -1.227 2.048 0.596; N -1.703 0.298 1.751; C 1.818 0.871 0.037; C 1.730 -1.385 -1.385; C -0.861 -1.636 -0.803; C 1.066 -1.415 1.080; C 0.103 0.479 -2.016; C -2.196 2.428 1.511; C -2.493 1.325 2.242; C -0.900 0.720 0.720; C -0.705 2.979 -0.398; C -1.724 -1.035 2.342; H -2.585 3.438 1.557; H -3.186 1.180 3.063; H -0.903 4.000 -0.051; H -1.193 2.827 -1.370; H 0.375 2.847 -0.513; H -2.660 -1.149 2.903; H -0.875 -1.172 3.025; H -1.684 -1.800 1.561"}}}, "run_times": ["r²SCAN single point on a molecule, to choose its spin, in VASP (26 atoms): 58 s on 16 vCPUs (Intel Xeon).", "rev-vdW-DF2 relaxation of a crystal and its cell in VASP (104 atoms): 2,988 s on 16 vCPUs (Intel Xeon).", "rev-vdW-DF2 force constants of a crystal by finite differences in VASP, 2 runs (104 atoms): 7,641 to 7,834 s each on 16 vCPUs (AMD EPYC, Intel Xeon).", "phonons and free energies from the force constants, in Phonopy (104 atoms): 3 s on 4 vCPUs (Intel Xeon).", "single points on a crystal, up to r²SCAN+rVV10, in VASP (104 atoms): 2,923 s on 16 vCPUs (AMD EPYC).", "single points on a crystal, up to PBE0, in VASP (104 atoms): 51,027 s on 32 vCPUs (Intel Xeon).", "rev-vdW-DF2 single point on a molecule in its crystal's shape, in VASP, 2 runs (26 atoms): 115 to 119 s each on 16 vCPUs (AMD EPYC, Intel Xeon).", "a search of a molecule's shapes, with the learned potential OrbMol-v2 (26 atoms): 37 s on 8 vCPUs (Intel Xeon).", "rev-vdW-DF2 relaxation of a molecule in VASP, 2 runs (26 atoms): 1,043 to 1,370 s each on 16 vCPUs (Intel Xeon).", "rev-vdW-DF2 force constants of a molecule by finite differences in VASP, 2 runs (26 atoms): 1,620 to 2,384 s each on 16 vCPUs (Intel Xeon).", "single points on a molecule, up to r²SCAN+rVV10, in VASP (26 atoms): 429 s on 16 vCPUs (AMD EPYC).", "single points on a molecule, up to PBE0, in VASP (26 atoms): 250 s on 16 vCPUs (AMD EPYC)."]}